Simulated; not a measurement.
{"formula": "SrCa4Se5", "space_group": "C2/m", "property": "dielectric response", "method": {"name": "r²SCAN perturbation theory for the field, and r²SCAN+rVV10 finite displacements for the vibrations, at 0 K", "program": "dft", "known_error": "In our tests against measurements, in r²SCAN, electronic permittivities of main-group and closed-shell compounds were typically 4% too high (65 crystals), and static ones under 20 were 4% off (85, mostly measured at room temperature)."}, "notes": ["The indices and the reflectance, at normal incidence, hold well below the gap and above the vibrations, and the polarisability is by Clausius and Mossotti's relation. A single permittivity is a mean over directions, and the single index and the reflectance follow from the mean electronic permittivity. The principal indices are listed lowest first, and the birefringence is their spread.", "Tensors have x along a and y in the plane of a and b, and a Born tensor is that of the atom at its site's listed position, with a row for each direction of the field. An element's sites are numbered in the structure's order.", "The listed frequencies are harmonic, at Γ and transverse, with each degenerate set given once. Stability away from Γ wasn't calculated.", "The remaining notes are on the crystal's structure and ground state.", "The gap in r²SCAN+rVV10 is typically 20 to 30% too narrow, by our tests."], "structure": {"cell": {"a": 14.016, "b": 4.225, "c": 10.356, "beta": 119.49}, "sites": [["Sr", "2a", 0, 0, 0], ["Ca", "4i", 0.2005, 0, 0.7968], ["Ca", "4i", 0.4012, 0, 0.5994], ["Se", "2c", 0, 0, 0.5], ["Se", "4i", 0.203, 0, 0.3069], ["Se", "4i", 0.3953, 0, 0.1047]], "relaxed_in": "r²SCAN+rVV10", "starting_structure": "a calculated one from the Alexandria database"}, "values": {"static_permittivity": 10.8, "electronic_permittivity": 5.04, "ionic_permittivity": 5.75, "refractive_index": 2.24, "principal_refractive_indices": [2.244, 2.244, 2.245], "birefringence": 0.001, "reflectance_below_the_gap": 0.147, "electronic_polarisability_Å3_per_formula_unit": 36.5, "static_permittivity_tensor": [[10.7, 0, 0], [0, 10.8, 0], [0, 0, 10.8]], "electronic_permittivity_tensor": [[5.04, 0, 0], [0, 5.04, 0], [0, 0, 5.04]], "born_charges_e": [{"site": "Sr", "mean": 2.36, "tensor": [[2.41, 0, -0.02], [0, 2.28, 0], [-0.04, 0, 2.38]]}, {"site": "Ca1", "mean": 2.33, "tensor": [[2.27, 0, -0.02], [0, 2.36, 0], [-0.02, 0, 2.36]]}, {"site": "Ca2", "mean": 2.33, "tensor": [[2.36, 0, 0.03], [0, 2.34, 0], [0.04, 0, 2.29]]}, {"site": "Se1", "mean": -2.33, "tensor": [[-2.33, 0, 0], [0, -2.35, 0], [-0.02, 0, -2.32]]}, {"site": "Se2", "mean": -2.34, "tensor": [[-2.34, 0, 0.01], [0, -2.36, 0], [0, 0, -2.3]]}, {"site": "Se3", "mean": -2.33, "tensor": [[-2.33, 0, 0], [0, -2.31, 0], [0.01, 0, -2.37]]}], "infrared_active_frequencies_cm-1": [81, 94, 106, 114, 134, 139, 142, 156, 166, 172, 175, 179, 180, 209, 220], "permittivity_that_each_adds": [0.03, 0.04, 0.08, 0.05, 0.12, 0.05, 0.09, 0.11, 0.43, 0.22, 1.4, 1.32, 1.56, 0.19, 0.06], "other_optical_frequencies_cm-1": [89, 103, 117, 124, 146, 152, 155, 166, 179, 183, 222, 230], "highest_polar_longitudinal_frequency_cm-1": 260}, "ground_state": {"method": "r²SCAN+rVV10", "program": "dft", "energy_above_hull_meV_per_atom": 9, "magnetic_order": "none"}, "notes_on_the_results": {"notes": ["Of the 5.75 that the ions add to the mean permittivity, 1.56 comes from the vibration at 180 cm⁻¹ (kinetic energy 65% Ca and 32% Se), 1.40 from that at 175 cm⁻¹ (65% Ca and 32% Se) and 1.32 from that at 179 cm⁻¹ (59% Ca and 36% Se). The lowest vibration that adds 0.1 or more is at 134 cm⁻¹ (84% Se and 10% Sr), and adds 0.12. The polar vibrations' mean frequency, weighted by what each adds and taken over inverse squares, is 172 cm⁻¹.", "The lowest optical vibration's kinetic energy is 57% Se, 29% Sr and 14% Ca, and the highest one's 96% Ca.", "The structure's symmetry forbids piezoelectricity."]}, "run_times": {"this_property": ["r²SCAN+rVV10 finite-difference Γ-point phonons with their ground state (10 atoms, 36 k-points): 50 s on 16 vCPUs (AMD EPYC).", "r²SCAN DFPT permittivity and Born charges with their ground state (10 atoms, 36 k-points, further k-points of its own for the field's response): 21 s on 16 vCPUs (AMD EPYC).", "Together these used 19 vCPU-minutes."]}}